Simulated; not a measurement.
{"property": "core-level binding energies and their shifts (XPS)", "surface": "bare Ru(0001)", "species": "Si2H6 (disilane), after a reaction on the surface. It is split into H2Si2 (bonded to the surface's Ru) and 4 × H (bonded to the surface's Ru). Within the adsorbate 4 Si–H bonds opened.", "structure_from": "r²SCAN+rVV10 in our DFT code relaxed it, after a search with a learned potential. That search was for the whole adsorbate and met this product on the way, so other products may lie lower, and the barrier to it wasn't calculated. In that functional it lies at -6.17 eV from the clean slab and the free adsorbate.", "series": ["Core levels of the products of the adsorption of Si2H6 on the close-packed faces of bare metals, changing the metal", "Core levels of the products of the adsorption of Si2H6 on the metals, nitrides and oxides that meet in selective deposition, changing the surface", "Core levels of the products of the adsorption of Si2H6 on Ru(0001), changing how the surface is ended"], "slab": "The slab was cut from the bulk crystal, with 4 atomic layers. The lowest 2 are held at the bulk's places. Here its cell has 64 Ru, 2 Si and 6 H in all, on 1.01 nm², which makes 0.99 of the added species per nm².", "definition": "A binding energy is the energy that takes one electron out of that atom's core shell, with the other electrons relaxed and the nuclei held, as in the main line of an X-ray photoelectron spectrum (XPS). It counts from the Fermi level. For a shift from a gas, the clean face's work function is added. A shift is this line less the other, so that a positive one is a higher binding energy. Its initial-state part is the change in the depth of the shell's Kohn–Sham level without a hole, and its final-state part is the rest, which is negative where the hole is better screened. Satellites, multiplets and vibrations are left out.", "method": "Plane-wave PAW DFT in VASP 6.6.1, in r²SCAN, RPBE and PBEsol, all on that one structure, with a cutoff of 450 eV, real-space projectors, Gaussian smearing of 0.15 eV, a shifted 3×3 mesh, and the Coulomb kernel cut off across the vacuum. The PAW files are Ru, Si_GW and H. Each energy is the difference of two self-consistent total energies, with and without the hole (ΔSCF). The hole is spherical and has no spin, and the rest of the core is frozen. The runs have no spin. The electron goes to the Fermi level. Our own classical correction, for a charge and its mirror image with the calculated dipole, takes out the repulsion of the hole's periodic images. Charges are Bader's, from critic2, and count the hole's own. They're only a rough guide to a shift, since a hole makes its atom's basin swell, and the border between two atoms of one element moves easily. So a species' gain of Bader electrons overstates what the hole draws from the slab, most of all where its atom is bonded to the surface. A bond here is a distance within about 0.4 Å of the sum of two covalent radii. For H that is 0.3 Å, so a line's fragment may be named without an H that bridges to the surface.", "scale": "The calculation gives only differences, so each functional is made to match one measured line of each element, which no shift depends on: Si 2p3/2 at 107.1 eV in SiH4 gas (our estimate from the 107.3 eV that Ozaki et al., 2016 give for Si 2p, which we take for the doublet's centre); Ru 3d5/2 at 280 eV from the Fermi level in ruthenium (as given by the X-Ray Data Booklet).", "known_errors": "Our lab check was on faces of metals, clean and with atoms or small molecules. r²SCAN missed 19 measured shifts of the substrate's own top atoms by 0.07 eV on average, or 20% of their mean size (RPBE by 0.06 eV and PBEsol by 0.06 eV), and by 0.1 at most, and had the right sign in 15 of the 15 of 0.2 eV or more. It missed 34 binding energies by 0.20 eV on average, or 0.05% (RPBE by 0.26 eV and PBEsol by 0.27 eV), and by 0.7 at most. In a change of those from one species or surface to another it missed by 0.29 eV, or 23% of the changes' mean size. That met our own marks. It had no case like this one, with such a species on this sort of substrate, so these values' errors may be larger. On the molecules by which we chose the PAW files, r²SCAN's shifts differed on average from those of all-electron PySCF, whose whole core relaxes, by 0.18 eV for Si (7%; 6 molecules; 0.11 eV in the final-state part alone) and 0.34 eV for Ru (5%; 3 molecules; 0.07 eV in the final-state part alone). In tests on Al, Cu or Ru, a line moved by 0.02 eV on average and 0.07 at most with the holes twice as far apart, at the same coverage (6 holes, in PBEsol); by 0.01 eV on average and 0.02 at most with a finer k-mesh (6 holes, in PBEsol); by 0.04 eV on average and 0.14 at most with a cutoff of 600 eV and exact projectors (6 holes, in r²SCAN). At the top of a tall species the holes' distance moved one by 0.11 eV. No thicker slab of a metal was tested. No shift of a surface species from a free molecule was checked against measurements, and such a one also has the error of the face's vacuum level. The lines are for this coverage, and include the field of the species in the other cells. In three PBEsol tests outside metals, a quarter of the coverage moved a line by 0.14 to 0.37 eV, or 14 to 27% of the species' change to the vacuum level. A line also depends on its structure: bonds 0.02 Å shorter moved one molecule's Hf 4f by 0.22 eV.", "substrate": {"about": "Its own lines are of a hole in a supercell of 96 atoms of the bulk crystal, at the slab's calculated lattice. The scales' crystals have lattices of their own, so even a pure metal's line can differ a little from the one that sets its scale.", "binding_energy_eV": {"Ru 3d5/2": {"r²SCAN": 279.99, "RPBE": 280.0, "PBEsol": 279.99}}, "clean_face's_work_function_eV": {"r²SCAN": 5.05, "RPBE": 4.87, "PBEsol": 5.17}, "work_function_with_the_species_in_r²SCAN_eV": 4.7}, "lines": [{"line": "Si 2p3/2", "atom": "Si1", "which_is": "Si in SiH, bonded to H, and to 3 Ru of the surface", "atoms_like_it_with_itself": 2, "bond_lengths_ang": {"H": [1.49], "surface Ru": [2.33, 2.36, 2.36]}, "height_over_the_clean_face's_outermost_heavy_atom_ang": 1.8, "binding_energy_eV": {"r²SCAN": 99.37, "RPBE": 99.42, "PBEsol": 99.49}, "shifts": [{"from": "free Si2H6's Si bonded to 3 H and Si", "eV": {"r²SCAN": -2.17, "RPBE": -2.29, "PBEsol": -1.96}, "initial-state_part_in_r²SCAN_eV": 1.19, "final-state_part_in_r²SCAN_eV": -3.36}], "in_r²SCAN": {"bader_charge_without_and_with_the_hole_e": [1.44, 0.32], "species'_gain_of_bader_electrons_with_the_hole": 1.75, "correction_for_the_hole's_images_already_included_eV": 0.0}}, {"line": "Ru 3d5/2", "atom": "Ru2", "which_is": "surface Ru bonded to H and 9 Ru, and to Si of the species", "atoms_like_it_with_itself": 4, "bond_lengths_ang": {"H": [1.8], "Ru": "2.62 to 2.83", "species Si": [2.36]}, "height_over_the_clean_face's_outermost_heavy_atom_ang": 0.1, "binding_energy_eV": {"r²SCAN": 279.63, "RPBE": 279.64, "PBEsol": 279.62}, "shifts": [{"from": "the substrate's own line", "eV": {"r²SCAN": -0.37, "RPBE": -0.36, "PBEsol": -0.37}, "initial-state_part_in_r²SCAN_eV": -0.37, "final-state_part_in_r²SCAN_eV": 0.0}], "in_r²SCAN": {"bader_charge_without_and_with_the_hole_e": [-0.17, -0.45], "range_of_the_like_atoms'_initial-state_shifts_from_this_one_eV": [-0.02, 0.07], "correction_for_the_hole's_images_already_included_eV": 0.0}}, {"line": "Ru 3d5/2", "atom": "Ru3", "which_is": "surface Ru bonded to H and 9 Ru", "atoms_like_it_with_itself": 4, "bond_lengths_ang": {"H": [1.9], "Ru": "2.57 to 2.75"}, "height_over_the_clean_face's_outermost_heavy_atom_ang": 0.0, "binding_energy_eV": {"r²SCAN": 279.69, "RPBE": 279.69, "PBEsol": 279.7}, "shifts": [{"from": "the substrate's own line", "eV": {"r²SCAN": -0.3, "RPBE": -0.3, "PBEsol": -0.29}, "initial-state_part_in_r²SCAN_eV": -0.24, "final-state_part_in_r²SCAN_eV": -0.06}], "in_r²SCAN": {"bader_charge_without_and_with_the_hole_e": [0.01, -0.27], "range_of_the_like_atoms'_initial-state_shifts_from_this_one_eV": [-0.03, 0.02], "correction_for_the_hole's_images_already_included_eV": 0.0}}, {"line": "Ru 3d5/2", "atom": "Ru4", "which_is": "surface Ru bonded to 9 Ru, and to 2 Si of the species", "atoms_like_it_with_itself": 1, "bond_lengths_ang": {"Ru": "2.63 to 2.81", "species Si": [2.34, 2.36]}, "height_over_the_clean_face's_outermost_heavy_atom_ang": 0.1, "binding_energy_eV": {"r²SCAN": 279.65, "RPBE": 279.65, "PBEsol": 279.63}, "shifts": [{"from": "the substrate's own line", "eV": {"r²SCAN": -0.35, "RPBE": -0.35, "PBEsol": -0.37}, "initial-state_part_in_r²SCAN_eV": -0.44, "final-state_part_in_r²SCAN_eV": 0.09}], "in_r²SCAN": {"bader_charge_without_and_with_the_hole_e": [-0.46, -0.7], "correction_for_the_hole's_images_already_included_eV": 0.0}}], "agreement_of_the_functionals": {"shifts_whose_sign_they_agree_on": 4, "shifts_whose_sign_they_disagree_on": 0, "their_mean_span": "0.09 eV, or 12% of the shifts' mean size"}, "clean_face's_top_atoms'_binding_energies_in_r²SCAN_eV": ["Ru bonded to 9 Ru, 0.0 Å deep: 279.65", "Ru bonded to 12 Ru, 2.0 Å deep: 280.16"], "structure": {"about": "In Å, with z along the outward normal. The atoms with lines are numbered, and the rest of the species and the slab's nearest atoms follow.", "cell_ang": [[10.788, 0.0, 0.0], [-5.394, 9.343, 0.0], [0.0, 0.0, 20.0]], "atoms": ["Si1 0.00 0.00 0.00", "Ru2 -0.08 1.63 -1.70", "Ru3 -4.14 3.94 -1.77", "Ru4 -1.44 -0.82 -1.68", "Si -2.86 -0.05 0.01", "H -2.92 0.03 1.49", "H 0.03 0.06 1.49", "H -0.07 3.10 -0.65", "H -4.50 -0.93 -0.07", "H 1.58 -0.99 -0.08", "H -4.06 2.39 -0.68", "Ru -4.22 -0.84 -1.72", "Ru 1.33 -0.83 -1.72", "Ru -2.81 1.61 -1.69", "Ru -5.49 4.67 -3.83", "Ru -2.79 4.67 -3.84", "Ru -4.14 2.33 -3.84", "Ru 1.26 2.33 -3.84", "Ru -1.44 -2.33 -3.84", "Ru -5.50 6.19 -1.79", "Ru -2.78 6.21 -1.80", "Ru -1.44 2.33 -3.85", "Ru -1.45 3.90 -1.77", "Ru 1.27 3.92 -1.77", "Ru -2.78 0.02 -3.85", "Ru -2.79 -3.14 -1.79", "Ru -0.10 0.01 -3.85", "Ru -6.85 3.90 -1.79", "Ru 2.64 1.57 -1.79", "Ru -5.54 1.57 -1.77"]}, "run_times": ["the ground state of a slab in VASP, in PBEsol and then RPBE and then r²SCAN (72 atoms): 1,783 s on 16 vCPUs (AMD EPYC).", "a core hole of a slab in VASP, in PBEsol and then RPBE and then r²SCAN, 4 runs (72 atoms): 1,410 to 1,634 s each on 16 vCPUs (AMD EPYC, Intel Xeon)."]}